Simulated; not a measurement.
{"formula": "SrSn3S4", "space_group": "Pm", "property": "electric field gradients and quadrupole couplings", "method": {"name": "r²SCAN+rVV10", "program": "dft", "known_error": "In our tests on 74 crystals, 83 quadrupole couplings of various elements lay typically 10% from the measured ones, and within 25% four times in five, though small ones can be far off."}, "notes": ["The gradients are for atoms at rest. Vzz is the tensor's principal value of largest size. A coupling is the size of eQVzz/h, for the isotope's tabulated quadrupole moment Q (Stone, IAEA, INDC(NDS)-0833, 2021). A site's number counts its element's sites in the structure's order.", "Spin–orbit coupling is left out, which can move the gradients at and beside Sn. In our tests it moved some heavy elements' by next to nothing, and Bi's in Bi₂Se₃ by over half."], "caution": "Some of these results are doubtful; see the notes after them.", "values": {"sites": {"Sr": {"Vzz_1e21_V_per_m2": -3.74, "asymmetry": 0.91, "isotope": "87Sr", "quadrupole_coupling_size_MHz": 27.6, "highest_NQR_line_MHz": 4.27}, "Sn1": {"Vzz_1e21_V_per_m2": 10.1, "asymmetry": 0.8}, "Sn2": {"Vzz_1e21_V_per_m2": -13.5, "asymmetry": 0.19}, "Sn3": {"Vzz_1e21_V_per_m2": -16.1, "asymmetry": 0.16}, "S1": {"Vzz_1e21_V_per_m2": -6.94, "asymmetry": 0.45, "Vzz_axis": "at 86° to its shortest bond (to Sn)", "isotope": "33S", "quadrupole_coupling_size_MHz": 11.7, "highest_NQR_line_MHz": 6.02}, "S2": {"Vzz_1e21_V_per_m2": -6.43, "asymmetry": 0.47, "Vzz_axis": "at 82° to its shortest bond (to Sn)", "isotope": "33S", "quadrupole_coupling_size_MHz": 10.8, "highest_NQR_line_MHz": 5.59}, "S3": {"Vzz_1e21_V_per_m2": 8.38, "asymmetry": 0.25, "Vzz_axis": "along c (towards a neighbouring Sn)", "isotope": "33S", "quadrupole_coupling_size_MHz": 14.1, "highest_NQR_line_MHz": 7.11}, "S4": {"Vzz_1e21_V_per_m2": -5.03, "asymmetry": 0.15, "Vzz_axis": "at 65° to its shortest bond (to Sn)", "isotope": "33S", "quadrupole_coupling_size_MHz": 8.44, "highest_NQR_line_MHz": 4.23}}}, "structure": {"cell": {"a": 4.332, "b": 4.044, "c": 11.374, "beta": 92.04}, "sites": [["Sr", "1a", 0, 0, 0], ["Sn", "1a", 0.2075, 0, 0.5103], ["Sn", "1b", 0.5227, 0.5, 0.7302], ["Sn", "1b", 0.7185, 0.5, 0.2417], ["S", "1a", 0.3308, 0, 0.2518], ["S", "1a", 0.9171, 0, 0.7372], ["S", "1b", 0.4901, 0.5, 0.956], ["S", "1b", 0.8238, 0.5, 0.4628]], "relaxed_in": "r²SCAN+rVV10", "starting_structure": "a calculated one from the Open Quantum Materials Database"}, "ground_state": {"method": "r²SCAN+rVV10", "program": "dft", "energy_above_hull_meV_per_atom": 32, "magnetic_order": "none"}, "notes_on_the_results": {"notes": ["By Löwdin's projections, S1's p orbital along the axis of Vzz holds 1.68 electrons, and the two across it 1.48 each on average; S2's p orbital along the axis of Vzz holds 1.67 electrons, and the two across it 1.49 each on average; S3's p orbital along the axis of Vzz holds 1.43 electrons, and the two across it 1.67 each on average. These counts move charge from anions to cations, so they compare only between sites with like neighbours, and to about 0.03 electron. In our tests such counts followed large changes of a gradient, but not always those of about 10%.", "Where the asymmetry is near 1, Vzz's sign and axis say little.", "The remaining notes are on the crystal's structure and ground state.", "At its size, the gap in r²SCAN+rVV10 is typically 20 to 40% too narrow, by our tests, and can be under half the real one."]}, "run_times": {"this_property": ["r²SCAN+rVV10 single point with electric field gradients (8 atoms, 196 k-points): 27 s on 4 vCPUs (AMD EPYC).", "r²SCAN+rVV10 single point (8 atoms, 196 k-points): 32 s on 4 vCPUs (AMD EPYC).", "Together these used 3.9 vCPU-minutes."]}}